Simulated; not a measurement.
{"formula": "In3Ga12Sn", "space_group": "P4/mmm", "property": "electric field gradients and quadrupole couplings", "method": {"name": "r²SCAN", "program": "dft", "known_error": "In our tests on 74 crystals, 83 quadrupole couplings of various elements lay typically 10% from the measured ones, and within 25% four times in five, though small ones can be far off."}, "notes": ["The gradients are for atoms at rest. Vzz is the tensor's principal value of largest size. A coupling is the size of eQVzz/h, for the isotope's tabulated quadrupole moment Q (Stone, IAEA, INDC(NDS)-0833, 2021). A site's number counts its element's sites in the structure's order.", "Spin–orbit coupling is left out, which can move the gradients at and beside In and Sn. In our tests it moved some heavy elements' by next to nothing, and Bi's in Bi₂Se₃ by over half.", "The remaining notes are on the crystal's structure and ground state.", "r²SCAN puts grey tin, the reference for Sn, about 0.1 eV per atom too far below white tin, the metal (against the real difference in Mehl et al., arXiv:2010.07168). So a metal's formation energy can be about 0.1 eV too high for each Sn atom, as our fit to measured intermetallics also finds, with a wide scatter. That changes its energy above the hull only where elemental Sn is a competing phase."], "caution": "Some of these results are doubtful; see the notes after them.", "values": {"sites": {"In1": {"Vzz_1e21_V_per_m2": 4.34, "asymmetry": 0.0, "isotope": "115In", "quadrupole_coupling_size_MHz": 81.0, "highest_NQR_line_MHz": 13.5}, "In2": {"Vzz_1e21_V_per_m2": 3.49, "asymmetry": 0.0, "isotope": "115In", "quadrupole_coupling_size_MHz": 65.1, "highest_NQR_line_MHz": 10.8}, "Ga1": {"Vzz_1e21_V_per_m2": 4.59, "asymmetry": 0.0, "Vzz_axis": "along c", "isotope": "69Ga", "quadrupole_coupling_size_MHz": 19.0, "highest_NQR_line_MHz": 9.49}, "Ga2": {"Vzz_1e21_V_per_m2": 4.79, "asymmetry": 0.0, "Vzz_axis": "along c", "isotope": "69Ga", "quadrupole_coupling_size_MHz": 19.8, "highest_NQR_line_MHz": 9.9}, "Ga3": {"Vzz_1e21_V_per_m2": 2.74, "asymmetry": 0.0, "Vzz_axis": "along c", "isotope": "69Ga", "quadrupole_coupling_size_MHz": 11.3, "highest_NQR_line_MHz": 5.67}, "Ga4": {"Vzz_1e21_V_per_m2": 3.42, "asymmetry": 0.43, "Vzz_axis": "along c", "isotope": "69Ga", "quadrupole_coupling_size_MHz": 14.1, "highest_NQR_line_MHz": 7.29}, "Ga5": {"Vzz_1e21_V_per_m2": 3.1, "asymmetry": 0.79, "Vzz_axis": "along c", "isotope": "69Ga", "quadrupole_coupling_size_MHz": 12.8, "highest_NQR_line_MHz": 7.04}, "Sn": {"Vzz_1e21_V_per_m2": 9.46, "asymmetry": 0.0}}}, "structure": {"cell": {"a": 4.034, "c": 20.125}, "sites": [["In", "1a", 0, 0, 0], ["In", "2g", 0, 0, 0.235], ["Ga", "1c", 0.5, 0.5, 0], ["Ga", "1d", 0.5, 0.5, 0.5], ["Ga", "2h", 0.5, 0.5, 0.2786], ["Ga", "4i", 0, 0.5, 0.1194], ["Ga", "4i", 0, 0.5, 0.3766], ["Sn", "1b", 0, 0, 0.5]], "relaxed_in": "r²SCAN", "starting_structure": "a calculated one from the Alexandria database"}, "ground_state": {"method": "r²SCAN", "program": "dft", "energy_above_hull_meV_per_atom": 149, "magnetic_order": "none"}, "notes_on_the_results": {"notes": ["At Ga1, a coarser mesh of k-points changes the gradient by 9%.", "At Ga2, a coarser mesh of k-points changes the gradient by 11%.", "At Ga3, a coarser mesh of k-points changes the gradient by 6%.", "At Ga4, a coarser mesh of k-points changes the gradient by 9%.", "At Ga5, a coarser mesh of k-points changes the gradient by 10%.", "By Löwdin's projections, Ga1's p orbital along the axis of Vzz holds 0.55 electrons, and the two across it 0.64 each on average; Ga2's p orbital along the axis of Vzz holds 0.54 electrons, and the two across it 0.64 each on average; Ga4's p orbital along the axis of Vzz holds 0.54 electrons, and the two across it 0.61 each on average. These counts move charge from anions to cations, so they compare only between sites with like neighbours, and to about 0.03 electron. In our tests an imbalance of under 0.2 electron followed the gradient poorly.", "At In1, In2 and Sn, a coarser mesh of k-points may change the gradient by up to a quarter, or by 0.04 × 10²¹ V/m² where it is small.", "The remaining notes are on the crystal's structure and ground state.", "The crystal's relaxation moved far from the starting structure.", "Started from a learned potential's guess instead, DFT relaxes the crystal into another form, with space group P4/mmm and 20.50 Å³ per atom, which is 3 meV per atom lower."]}, "run_times": {"this_property": ["r²SCAN single point with electric field gradients (16 atoms, 576 k-points): 34 s on 16 vCPUs (Intel Xeon).", "r²SCAN single point with electric field gradients (16 atoms, 288 k-points): 32 s on 4 vCPUs (Intel Xeon).", "r²SCAN single point (16 atoms, 676 k-points): 49 s on 16 vCPUs (Intel Xeon).", "Together these used 24 vCPU-minutes."]}}